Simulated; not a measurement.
{"material": "amorphous Sb₂₄Se₃₉S₂₁Te₁₆", "family": "infrared chalcogenide glasses", "design": {"base": "Se", "second": "Sb", "second_percent": 24, "third": "Te", "third_percent": 16, "fourth": "S", "fourth_percent": 21}, "nominal_atomic_percent": {"S": 21.0, "Sb": 24.0, "Se": 39.0, "Te": 16.0}, "method": "One cell of this glass. A learned potential (a NEP) made a melt of about 100 atoms at 1400 K. The DFT code then cooled it on r²SCAN+rVV10's own forces, from 1200 to 300 K at 14 K/ps under 0.3 GPa, at Γ, with large-core PAW datasets, a cutoff of 300 eV, a smearing of 0.15 eV, steps of 7 fs and a loose convergence of the electrons. It then relaxed the atoms and the volume at 0 K, with its usual datasets. One cell's values scatter about the glass's. The load was chosen to bring six trial glasses near their measured densities when a learned potential cooled them. So fast a quench leaves more disorder than a real glass has, and the composition may really crystallise or unmix. The DFT code calculated the cells in r²SCAN+rVV10 at Γ, without spin. A cell counts as relaxed if no force is over 0.15 eV/Å. A learned potential proposes how the ions follow a strain or a field, and directions in which it slides are pinned. That can leave one cell's modulus a fifth too high. The moduli are Voigt's averages, an upper bound. Neighbours are counted within 0.4 Å of the sum of their covalent radii but not across four-membered rings, and their means are over the atoms. The mean bond length averages each kind of bond's median. The formation energy is from the elements' crystals, in the same build and at the same cutoff but on their own k-meshes, with no correction. The electrons' responses are plain r²SCAN's. ε∞ and the Born charges are by perturbation theory, on a shifted 2×2×2 mesh. The spectrum is the DFT code's, of independent electrons on a 2×2×2 mesh, with the empty bands raised by HSE06's shift. Tauc's line is fitted where α is 100,000 to 400,000 per cm. The index is at 1550 nm, from that spectrum alone. The index leaves out the defects' absorption, below the Tauc gap or under 0.25 eV in r²SCAN. From that cut up to the foot of the range of Tauc's fit, or to 0.2 eV above the cut if that is higher, ε₂ is capped by a curve of Tauc's form, (1 − cut/E)², which is scaled to meet the spectrum there, so that ε₂ falls to zero with no step. That shape is a choice. The cut, and the share of ε₂ that the cap keeps, are the whole glass's. A nearly gapless cell's index can be a fifth from the others'. In plain r²SCAN this cell's gap is 0.99 eV at Γ, but 0.88 eV on the spectrum's mesh, so a gap at Γ overstates its band gap.", "check_against_measurements": "None of these values has been checked against measurements.", "atoms_in_the_cell": {"S": 21, "Sb": 24, "Se": 39, "Te": 16}, "density_g_per_cm3": 4.77, "youngs_modulus_gpa": null, "mean_coordination": 2.3, "mean_bond_length_angstrom": 2.553, "formation_energy_ev_per_atom": -0.076, "static_dielectric_constant": 22.672, "refractive_index": 3.174, "tauc_gap_ev": 1.159, "bulk_modulus_gpa": null, "shear_modulus_gpa": null, "electronic_dielectric_constant": 10.058, "hse06_gap_between_levels_at_gamma_ev": 1.358, "failures": [], "structure_relaxed_by_dft": {"cubic_cell_side_angstrom": 14.477, "positions_angstrom": {"S": [[5.76, 0.911, 12.191], [6.86, 5.987, 3.156], [9.176, 6.145, 0.458], [11.342, 13.094, 6.479], [10.054, 14.363, 0.921], [1.394, 6.422, 7.716], [6.341, 11.234, 2.393], [12.935, 8.791, 7.221], [1.698, 8.18, 4.892], [0.603, 10.847, 8.502], [10.2, 11.987, 3.194], [13.611, 0.145, 2.327], [5.374, 13.661, 8.564], [6.657, 0.583, 2.248], [12.44, 6.062, 9.453], [9.117, 3.127, 1.721], [11.858, 9.182, 1.41], [4.581, 10.804, 5.515], [7.393, 5.514, 14.085], [3.566, 2.115, 0.759], [4.04, 13.231, 0.053]], "Sb": [[14.254, 1.537, 4.279], [6.308, 4.294, 1.499], [12.878, 7.743, 3.162], [10.082, 5.353, 4.157], [12.279, 11.609, 1.923], [8.077, 7.833, 2.007], [11.224, 6.305, 11.615], [11.118, 7.181, 7.671], [2.227, 11.709, 5.364], [1.787, 7.875, 12.534], [12.882, 2.167, 1.12], [3.024, 11.498, 13.145], [13.643, 3.021, 11.339], [3.012, 8.145, 6.997], [4.416, 9.944, 3.204], [5.817, 13.224, 3.826], [14.011, 8.735, 9.409], [6.987, 13.344, 13.237], [3.45, 0.794, 13.178], [1.953, 3.937, 14.399], [11.149, 10.975, 5.24], [7.195, 9.426, 12.168], [4.33, 0.909, 9.711], [2.975, 6.238, 4.045]], "Se": [[4.82, 2.825, 7.946], [12.051, 5.584, 5.893], [0.511, 6.804, 1.818], [8.545, 10.68, 14.348], [8.65, 2.222, 9.402], [4.034, 5.842, 0.844], [2.096, 4.183, 5.454], [3.285, 3.787, 12.197], [11.706, 5.696, 2.131], [9.568, 7.939, 4.167], [5.506, 8.723, 14.027], [0.02, 3.533, 2.649], [8.711, 5.907, 10.815], [11.759, 2.112, 4.968], [12.276, 0.853, 10.749], [9.494, 3.765, 7.881], [2.614, 14.218, 5.728], [5.466, 8.364, 10.092], [1.368, 2.007, 8.476], [0.111, 6.04, 12.67], [13.749, 11.563, 12.244], [2.5, 11.717, 2.791], [0.711, 14.279, 8.295], [11.78, 9.675, 10.471], [7.924, 13.343, 5.34], [0.62, 12.351, 13.989], [10.541, 11.318, 13.336], [13.542, 11.052, 4.157], [4.875, 6.874, 5.771], [7.756, 4.772, 6.671], [11.295, 12.198, 8.511], [2.761, 12.775, 10.886], [3.796, 2.867, 4.377], [5.998, 11.629, 11.495], [11.495, 3.904, 12.476], [4.696, 4.858, 9.154], [9.113, 14.071, 11.914], [0.138, 1.852, 13.616], [13.722, 3.337, 8.103]], "Te": [[7.672, 10.515, 7.363], [7.201, 2.967, 4.873], [7.868, 3.629, 11.475], [2.861, 0.75, 3.273], [7.578, 8.1, 8.675], [0.027, 14.007, 10.811], [2.269, 5.329, 9.776], [8.983, 1.018, 2.814], [2.875, 10.705, 9.28], [12.153, 1.53, 7.449], [4.514, 6.524, 12.874], [12.226, 9.306, 13.034], [9.244, 1.504, 13.68], [1.502, 8.864, 0.714], [6.637, 0.713, 6.614], [8.807, 12.264, 9.143]]}}, "notes_on_the_results": {"why_null": "Values of youngs_modulus_gpa, bulk_modulus_gpa and shear_modulus_gpa that aren't known to be sound are left out."}, "run_times": ["melt and quench on a learned NEP in LAMMPS, and an anneal on PET-MAD-S 1.6, of which only 4 hot melts are used here, 6 runs (100 atoms): 1,199 to 1,385 s each on 4 vCPUs (AMD EPYC).", "r²SCAN+rVV10 dynamics in the DFT code, for one of a quench's four stages, 16 runs (100 atoms): 248 to 430 s each on one H100.", "r²SCAN+rVV10 relaxation, 4 runs (100 atoms): 141 to 216 s each on 8 vCPUs (Intel Xeon).", "r²SCAN optical spectrum and HSE06 levels in the DFT code, 4 runs (100 atoms): 196 to 409 s each on 16 vCPUs (Intel Xeon).", "r²SCAN+rVV10 elastic constants in the DFT code, with the ions' moves proposed by the learned potential PET-MAD-S 1.6, 4 runs (100 atoms): 171 to 283 s each on 16 vCPUs (AMD EPYC, Intel Xeon).", "r²SCAN response to a field in the DFT code, 4 runs (100 atoms): 19 to 27 s each on one H100.", "r²SCAN+rVV10 force constants in the DFT code, along moves proposed by the learned potential PET-MAD-S 1.6, 4 runs (100 atoms): 144 to 220 s each on 16 vCPUs (AMD EPYC)."]}